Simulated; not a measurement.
{"material": "amorphous Al₀.₉Sr₀.₁O₁.₄₅ on 4H-SiC", "family": "amorphous insulators on GaN and silicon carbide", "design": {"channel": "4H-SiC", "host": "Al", "guest": "Sr", "share": 0.1, "nitrogen": 0}, "what": "one periodic stack of amorphous Al₀.₉Sr₀.₁O₁.₄₅ and 4H-SiC(0001), with two interfaces", "formula": "Al42Sr5C120H24O80Si120", "method": "Quenched from the melt with the learned potential PET-MAD, and partly relaxed in r²SCAN with the channel's inner planes held. The barriers use this stack's line-up, HSE06 edges for the channel, and dielectric-dependent PBE0 edges for the vibrating glass. The channel is two mirrored halves, whose backs are capped with hydrogen and face each other across a gap.", "check_against_measurements": {"summary": "Barriers for holes were compared with 18 photoemission values from three groups, mostly of simple oxides on GaN. A change of insulator within one group's values was 0.63 eV off, against 1.03 eV for predicting no change, but among the metal oxides alone it was hardly better than predicting no change. Barriers for electrons failed the same check (1.6 eV off, no better than no change), and oxynitrides, the interface's own dipole and the other properties are unchecked.", "properties": {"barrier for holes": {"bar": "missed, with an error in a change of 0.63 eV, where 0.5 was allowed and predicting no change gives 1.03", "least_change_taken_as_resolved": "0.65 eV"}}, "failed": {"barrier for electrons": "an error in a change of 1.63 eV, against a bar of 0.50 and 1.60 for predicting no change"}}, "known_limit": "Against 12 measured cases on GaN and SiC, ten of this method's conduction edges were within about 0.8 eV, as often high as low. MgO's was about 3 eV too low, and that of an oxide of Al and Ti 1.5 eV too high. So a change in the barrier for electrons between insulators was no better than predicting none.", "caveats": ["By our own rule, a cell is partly crystallised if its cations' strongest Bragg peak is over half a perfect crystal's. Glassy ones have 0.15 to 0.4 of it, and some lie between.", "The hybrid's gaps of these glasses can miss those of real films by about 2 eV either way. Silica's is 9.9 eV against a measured 8.9 (Afanas'ev and Stesmans, 2000), and MgO's barriers on GaN are 2.3 eV for holes and 0.1 for electrons, against a measured 1.2 and 2.8 (Supardan and colleagues, 2019)."], "against_photoemission": "This very pair wasn't compared. In the check's Al₂O₃ on 4H-SiC, the insulator's conduction edge over the channel's valence edge is 0.82 eV below one group's measured value, and the barrier for holes is 0.71 eV above one group's measured value. This design may miss by another amount.", "quench_ps": 13.8, "partly_crystallised": false, "strongest_bragg_peak_of_the_cations": 0.194, "barriers_ev": {"electrons": 0.35, "holes": 3.671}, "r2scan_gap_at_one_k_point_ev": 2.862, "largest_force_left_ev_angstrom": 0.073, "structure_from_learned_potential": {"lattice_angstrom": [[9.228, 5.328, 0.0], [-9.228, 5.328, 0.0], [0.0, 0.0, 44.91]], "sites_fractional": [["Si", 0.9959, 0.5014, 0.6095], ["Si", 0.158, 0.8285, 0.6133], ["Si", 0.0006, 0.0107, 0.6105], ["Si", 0.1637, 0.3339, 0.6114], ["Si", 0.3366, 0.6708, 0.6104], ["Si", 0.3326, 0.1682, 0.6112], ["Si", 0.5008, 0.5015, 0.6104], ["Si", 0.6683, 0.8363, 0.6091], ["Si", 0.4995, 0.0005, 0.6111], ["Si", 0.6637, 0.3385, 0.61], ["Si", 0.8293, 0.6701, 0.6082], ["Si", 0.833, 0.172, 0.6103], ["C", 0.1654, 0.6672, 0.5975], ["C", 0.3289, 0.9973, 0.5984], ["C", 0.1683, 0.1712, 0.5963], ["C", 0.332, 0.5005, 0.5976], ["C", 0.5005, 0.8361, 0.5953], ["C", 0.4983, 0.3342, 0.5961], ["C", 0.6635, 0.6681, 0.5949], ["C", 0.8333, 0.006, 0.5961], ["C", 0.6656, 0.1709, 0.5973], ["C", 0.8312, 0.5023, 0.5953], ["C", 0.9991, 0.8392, 0.5972], ["C", 0.999, 0.3361, 0.5963], ["Si", 0.1666, 0.6671, 0.5547], ["Si", 0.3319, 0.9988, 0.5553], ["Si", 0.1672, 0.1675, 0.5544], ["Si", 0.333, 0.4998, 0.5548], ["Si", 0.4999, 0.8337, 0.554], ["Si", 0.4996, 0.3333, 0.5542], ["Si", 0.6657, 0.6667, 0.5536], ["Si", 0.8334, 0.0013, 0.5541], ["Si", 0.6665, 0.1673, 0.5545], ["Si", 0.8327, 0.5, 0.5537], ["Si", 0.0005, 0.835, 0.5547], ["Si", 0.9999, 0.3337, 0.5542], ["C", 0.1667, 0.5, 0.5402], ["C", 0.3333, 0.8333, 0.5402], ["C", 0.1667, 1.0, 0.5402], ["C", 0.3333, 0.3333, 0.5402], ["C", 0.5, 0.6667, 0.5402], ["C", 0.5, 0.1667, 0.5402], ["C", 0.6667, 0.5, 0.5402], ["C", 0.8333, 0.8333, 0.5402], ["C", 0.6667, 1.0, 0.5402], ["C", 0.8333, 0.3333, 0.5402], ["C", 0.0, 0.6667, 0.5402], ["C", 0.0, 0.1667, 0.5402], ["Si", 0.1667, 0.5, 0.4981], ["Si", 0.3333, 0.8333, 0.4981], ["Si", 0.1667, 1.0, 0.4981], ["Si", 0.3333, 0.3333, 0.4981], ["Si", 0.5, 0.6667, 0.4981], ["Si", 0.5, 0.1667, 0.4981], ["Si", 0.6667, 0.5, 0.4981], ["Si", 0.8333, 0.8333, 0.4981], ["Si", 0.6667, 1.0, 0.4981], ["Si", 0.8333, 0.3333, 0.4981], ["Si", 0.0, 0.6667, 0.4981], ["Si", 0.0, 0.1667, 0.4981], ["C", 0.1667, 0.6667, 0.484], ["C", 0.3333, 0.0, 0.484], ["C", 0.1667, 0.1667, 0.484], ["C", 0.3333, 0.5, 0.484], ["C", 0.5, 0.8333, 0.484], ["C", 0.5, 0.3333, 0.484], ["C", 0.6667, 0.6667, 0.484], ["C", 0.8333, 0.0, 0.484], ["C", 0.6667, 0.1667, 0.484], ["C", 0.8333, 0.5, 0.484], ["C", 0.0, 0.8333, 0.484], ["C", 0.0, 0.3333, 0.484], ["Si", 0.1667, 0.6667, 0.442], ["Si", 0.3333, 0.0, 0.442], ["Si", 0.1667, 0.1667, 0.442], ["Si", 0.3333, 0.5, 0.442], ["Si", 0.5, 0.8333, 0.442], ["Si", 0.5, 0.3333, 0.442], ["Si", 0.6667, 0.6667, 0.442], ["Si", 0.8333, 0.0, 0.442], ["Si", 0.6667, 0.1667, 0.442], ["Si", 0.8333, 0.5, 0.442], ["Si", 0.0, 0.8333, 0.442], ["Si", 0.0, 0.3333, 0.442], ["C", 1.0, 0.5, 0.4281], ["C", 0.1667, 0.8333, 0.4281], ["C", 0.0, 0.0, 0.4281], ["C", 0.1667, 0.3333, 0.4281], ["C", 0.3333, 0.6667, 0.4281], ["C", 0.3333, 0.1667, 0.4281], ["C", 0.5, 0.5, 0.4281], ["C", 0.6667, 0.8333, 0.4281], ["C", 0.5, 1.0, 0.4281], ["C", 0.6667, 0.3333, 0.4281], ["C", 0.8333, 0.6667, 0.4281], ["C", 0.8333, 0.1667, 0.4281], ["Si", 1.0, 0.5, 0.3859], ["Si", 0.1667, 0.8333, 0.3859], ["Si", 0.0, 0.0, 0.3859], ["Si", 0.1667, 0.3333, 0.3859], ["Si", 0.3333, 0.6667, 0.3859], ["Si", 0.3333, 0.1667, 0.3859], ["Si", 0.5, 0.5, 0.3859], ["Si", 0.6667, 0.8333, 0.3859], ["Si", 0.5, 1.0, 0.3859], ["Si", 0.6667, 0.3333, 0.3859], ["Si", 0.8333, 0.6667, 0.3859], ["Si", 0.8333, 0.1667, 0.3859], ["C", 0.1667, 0.6667, 0.3719], ["C", 0.3333, 0.0, 0.3719], ["C", 0.1667, 0.1667, 0.3719], ["C", 0.3333, 0.5, 0.3719], ["C", 0.5, 0.8333, 0.3719], ["C", 0.5, 0.3333, 0.3719], ["C", 0.6667, 0.6667, 0.3719], ["C", 0.8333, 0.0, 0.3719], ["C", 0.6667, 0.1667, 0.3719], ["C", 0.8333, 0.5, 0.3719], ["C", 0.0, 0.8333, 0.3719], ["C", 0.0, 0.3333, 0.3719], ["H", 0.1667, 0.6667, 0.3481], ["H", 0.3333, 0.0, 0.3481], ["H", 0.1667, 0.1667, 0.3481], ["H", 0.3333, 0.5, 0.3481], ["H", 0.5, 0.8333, 0.3481], ["H", 0.5, 0.3333, 0.3481], ["H", 0.6667, 0.6667, 0.3481], ["H", 0.8333, 0.0, 0.3481], ["H", 0.6667, 0.1667, 0.3481], ["H", 0.8333, 0.5, 0.3481], ["H", 0.0, 0.8333, 0.3481], ["H", 0.0, 0.3333, 0.3481], ["Si", 0.002, 0.5028, 0.9997], ["Si", 0.1662, 0.837, 0.0002], ["Si", 0.0062, 0.0069, 0.0011], ["Si", 0.1661, 0.3367, 0.0014], ["Si", 0.3381, 0.6683, 0.9997], ["Si", 0.3373, 0.1711, 0.0003], ["Si", 0.5013, 0.502, 1.0], ["Si", 0.6678, 0.8367, 0.9998], ["Si", 0.5085, 0.0035, 0.9992], ["Si", 0.6642, 0.3374, 0.9985], ["Si", 0.8346, 0.6722, 0.9992], ["Si", 0.8342, 0.174, 0.9997], ["C", 0.1701, 0.6706, 0.0129], ["C", 0.3376, 0.0022, 0.0127], ["C", 0.1696, 0.1705, 0.015], ["C", 0.3343, 0.502, 0.0143], ["C", 0.5026, 0.8353, 0.0144], ["C", 0.5012, 0.3369, 0.0143], ["C", 0.6683, 0.6707, 0.0136], ["C", 0.8353, 0.0049, 0.0123], ["C", 0.6689, 0.1725, 0.0137], ["C", 0.8339, 0.5041, 0.0127], ["C", 0.001, 0.8376, 0.0145], ["C", 0.9994, 0.3358, 0.0146], ["Si", 0.1675, 0.6674, 0.0556], ["Si", 0.3343, 0.0003, 0.0555], ["Si", 0.1673, 0.1672, 0.0565], ["Si", 0.3336, 0.5004, 0.0561], ["Si", 0.5003, 0.8334, 0.0561], ["Si", 0.5003, 0.334, 0.056], ["Si", 0.6669, 0.6674, 0.0559], ["Si", 0.8334, 0.0008, 0.0558], ["Si", 0.6671, 0.168, 0.0558], ["Si", 0.8331, 0.5005, 0.0553], ["Si", 0.0001, 0.8339, 0.0563], ["Si", 0.9993, 0.3335, 0.0563], ["C", 0.1667, 0.5, 0.07], ["C", 0.3333, 0.8333, 0.07], ["C", 0.1667, 1.0, 0.07], ["C", 0.3333, 0.3333, 0.07], ["C", 0.5, 0.6667, 0.07], ["C", 0.5, 0.1667, 0.07], ["C", 0.6667, 0.5, 0.07], ["C", 0.8333, 0.8333, 0.07], ["C", 0.6667, 1.0, 0.07], ["C", 0.8333, 0.3333, 0.07], ["C", 0.0, 0.6667, 0.07], ["C", 0.0, 0.1667, 0.07], ["Si", 0.1667, 0.5, 0.1121], ["Si", 0.3333, 0.8333, 0.1121], ["Si", 0.1667, 1.0, 0.1121], ["Si", 0.3333, 0.3333, 0.1121], ["Si", 0.5, 0.6667, 0.1121], ["Si", 0.5, 0.1667, 0.1121], ["Si", 0.6667, 0.5, 0.1121], ["Si", 0.8333, 0.8333, 0.1121], ["Si", 0.6667, 1.0, 0.1121], ["Si", 0.8333, 0.3333, 0.1121], ["Si", 0.0, 0.6667, 0.1121], ["Si", 0.0, 0.1667, 0.1121], ["C", 0.1667, 0.6667, 0.1262], ["C", 0.3333, 0.0, 0.1262], ["C", 0.1667, 0.1667, 0.1262], ["C", 0.3333, 0.5, 0.1262], ["C", 0.5, 0.8333, 0.1262], ["C", 0.5, 0.3333, 0.1262], ["C", 0.6667, 0.6667, 0.1262], ["C", 0.8333, 0.0, 0.1262], ["C", 0.6667, 0.1667, 0.1262], ["C", 0.8333, 0.5, 0.1262], ["C", 0.0, 0.8333, 0.1262], ["C", 0.0, 0.3333, 0.1262], ["Si", 0.1667, 0.6667, 0.1682], ["Si", 0.3333, 0.0, 0.1682], ["Si", 0.1667, 0.1667, 0.1682], ["Si", 0.3333, 0.5, 0.1682], ["Si", 0.5, 0.8333, 0.1682], ["Si", 0.5, 0.3333, 0.1682], ["Si", 0.6667, 0.6667, 0.1682], ["Si", 0.8333, 0.0, 0.1682], ["Si", 0.6667, 0.1667, 0.1682], ["Si", 0.8333, 0.5, 0.1682], ["Si", 0.0, 0.8333, 0.1682], ["Si", 0.0, 0.3333, 0.1682], ["C", 1.0, 0.5, 0.1821], ["C", 0.1667, 0.8333, 0.1821], ["C", 0.0, 0.0, 0.1821], ["C", 0.1667, 0.3333, 0.1821], ["C", 0.3333, 0.6667, 0.1821], ["C", 0.3333, 0.1667, 0.1821], ["C", 0.5, 0.5, 0.1821], ["C", 0.6667, 0.8333, 0.1821], ["C", 0.5, 1.0, 0.1821], ["C", 0.6667, 0.3333, 0.1821], ["C", 0.8333, 0.6667, 0.1821], ["C", 0.8333, 0.1667, 0.1821], ["Si", 1.0, 0.5, 0.2243], ["Si", 0.1667, 0.8333, 0.2243], ["Si", 0.0, 0.0, 0.2243], ["Si", 0.1667, 0.3333, 0.2243], ["Si", 0.3333, 0.6667, 0.2243], ["Si", 0.3333, 0.1667, 0.2243], ["Si", 0.5, 0.5, 0.2243], ["Si", 0.6667, 0.8333, 0.2243], ["Si", 0.5, 1.0, 0.2243], ["Si", 0.6667, 0.3333, 0.2243], ["Si", 0.8333, 0.6667, 0.2243], ["Si", 0.8333, 0.1667, 0.2243], ["C", 0.1667, 0.6667, 0.2383], ["C", 0.3333, 0.0, 0.2383], ["C", 0.1667, 0.1667, 0.2383], ["C", 0.3333, 0.5, 0.2383], ["C", 0.5, 0.8333, 0.2383], ["C", 0.5, 0.3333, 0.2383], ["C", 0.6667, 0.6667, 0.2383], ["C", 0.8333, 0.0, 0.2383], ["C", 0.6667, 0.1667, 0.2383], ["C", 0.8333, 0.5, 0.2383], ["C", 0.0, 0.8333, 0.2383], ["C", 0.0, 0.3333, 0.2383], ["H", 0.1667, 0.6667, 0.2621], ["H", 0.3333, 0.0, 0.2621], ["H", 0.1667, 0.1667, 0.2621], ["H", 0.3333, 0.5, 0.2621], ["H", 0.5, 0.8333, 0.2621], ["H", 0.5, 0.3333, 0.2621], ["H", 0.6667, 0.6667, 0.2621], ["H", 0.8333, 0.0, 0.2621], ["H", 0.6667, 0.1667, 0.2621], ["H", 0.8333, 0.5, 0.2621], ["H", 0.0, 0.8333, 0.2621], ["H", 0.0, 0.3333, 0.2621], ["Al", 0.4688, 0.9402, 0.7175], ["O", 0.6575, 0.6577, 0.6943], ["Al", 0.6098, 0.622, 0.8835], ["O", 0.6583, 0.3755, 0.7429], ["O", 0.4411, 0.8247, 0.7876], ["O", 0.8202, 0.3074, 0.7022], ["Al", 0.0308, 0.7075, 0.8113], ["Al", 0.007, 0.3913, 0.7232], ["O", 0.0144, 0.0671, 0.7529], ["O", 0.5339, 0.0006, 0.9636], ["O", 0.8289, 0.1768, 0.9616], ["O", 0.0758, 0.5551, 0.8093], ["O", 0.6435, 0.7122, 0.7996], ["O", 0.3194, 0.9337, 0.8823], ["O", 0.0816, 0.7765, 0.7094], ["Al", 0.1904, 0.1955, 0.9493], ["O", 0.8962, 0.439, 0.8551], ["O", 0.704, 0.8813, 0.7498], ["Al", 0.034, 0.6452, 0.6745], ["O", 0.054, 0.7726, 0.8495], ["O", 0.0063, 0.8859, 0.9094], ["Al", 0.7181, 0.2434, 0.7369], ["O", 0.2441, 0.0104, 0.7581], ["O", 0.3601, 0.6867, 0.6468], ["O", 0.5142, 0.2141, 0.9004], ["O", 0.5811, 0.3342, 0.8397], ["O", 0.3034, 0.6983, 0.8474], ["Al", 0.9899, 0.1761, 0.6694], ["Al", 0.3581, 0.9399, 0.777], ["Al", 0.5118, 0.6645, 0.9469], ["O", 0.1733, 0.201, 0.9116], ["Al", 0.3109, 0.4839, 0.7616], ["O", 0.9757, 0.8396, 0.7932], ["O", 0.6729, 0.3533, 0.6478], ["Al", 0.9615, 0.8394, 0.8708], ["Al", 0.8513, 0.0573, 0.7375], ["O", 0.5755, 0.9794, 0.9088], ["O", 0.146, 0.3248, 0.6479], ["Al", 0.4843, 0.3839, 0.7423], ["O", 0.1206, 0.6425, 0.895], ["O", 0.5788, 0.0673, 0.7438], ["O", 0.8352, 0.5553, 0.6902], ["Al", 0.9972, 0.8424, 0.9474], ["Al", 0.208, 0.7686, 0.8662], ["O", 0.7762, 0.6705, 0.7477], ["O", 0.513, 0.9922, 0.6471], ["O", 0.1857, 0.5176, 0.7451], ["O", 0.7119, 0.0105, 0.8081], ["O", 0.6698, 0.8408, 0.6453], ["O", 0.815, 0.6644, 0.644], ["O", 0.0073, 0.4903, 0.9641], ["O", 0.4797, 0.3953, 0.7918], ["O", 0.8454, 0.697, 0.963], ["Al", 0.9774, 0.3806, 0.8251], ["O", 0.5129, 0.4983, 0.6467], ["O", 0.9619, 0.5321, 0.7437], ["O", 0.1866, 0.0837, 0.7032], ["O", 0.6593, 0.8376, 0.9617], ["Al", 0.1406, 0.1774, 0.8408], ["O", 0.7927, 0.2963, 0.809], ["O", 0.6466, 0.3347, 0.9628], ["Al", 0.1444, 0.1899, 0.7264], ["O", 0.9722, 0.4942, 0.6468], ["Al", 0.4097, 0.2326, 0.8146], ["Al", 0.6198, 0.8613, 0.7859], ["Sr", 0.2597, 0.4832, 0.8825], ["O", 0.7748, 0.7508, 0.8695], ["O", 0.3293, 0.1775, 0.9642], ["Al", 0.8149, 0.5426, 0.7296], ["O", 0.485, 0.5632, 0.7437], ["Sr", 0.7182, 0.955, 0.8652], ["O", 0.3601, 0.6692, 0.9631], ["O", 0.0907, 0.2935, 0.7045], ["O", 0.8372, 0.0274, 0.9146], ["O", 0.9973, 0.0384, 0.6464], ["O", 0.8774, 0.0453, 0.6994], ["O", 0.1465, 0.8371, 0.9635], ["O", 0.2015, 0.1317, 0.8076], ["O", 0.4582, 0.34, 0.7029], ["O", 0.3901, 0.0322, 0.6995], ["O", 0.4948, 0.5404, 0.8524], ["Al", 0.6424, 0.7129, 0.729], ["O", 0.2125, 0.8107, 0.7992], ["Al", 0.3662, 0.1737, 0.6841], ["Al", 0.6352, 0.1203, 0.8157], ["O", 0.0746, 0.2993, 0.8379], ["Al", 0.5029, 0.0566, 0.8852], ["Al", 0.4899, 0.3249, 0.8735], ["O", 0.1112, 0.559, 0.6963], ["Al", 0.4909, 0.5438, 0.8134], ["O", 0.5083, 0.5169, 0.9638], ["Al", 0.6911, 0.0077, 0.9396], ["Al", 0.104, 0.0107, 0.7789], ["Al", 0.1444, 0.6587, 0.7307], ["Al", 0.521, 0.8426, 0.6608], ["O", 0.8284, 0.585, 0.8092], ["O", 0.3248, 0.2503, 0.8531], ["O", 0.3388, 0.1742, 0.6471], ["O", 0.6048, 0.0932, 0.8533], ["Al", 0.6424, 0.3581, 0.9249], ["O", 0.1245, 0.7962, 0.6493], ["O", 0.3354, 0.5455, 0.7989], ["Sr", 0.3202, 0.8313, 0.9316], ["O", 0.4677, 0.1055, 0.8003], ["Sr", 0.3329, 0.5045, 0.683], ["Sr", 0.9136, 0.8528, 0.6815], ["Al", 0.963, 0.4728, 0.8917], ["Al", 0.2229, 0.9481, 0.7203], ["Al", 0.7609, 0.4223, 0.8292], ["O", 0.8472, 0.1983, 0.6483], ["O", 0.6013, 0.4682, 0.8996], ["Al", 0.0045, 0.0594, 0.9034], ["O", 0.2856, 0.3118, 0.7496], ["O", 0.0087, 0.0278, 0.8628], ["Al", 0.2785, 0.6805, 0.8086], ["O", 0.8194, 0.397, 0.9174], ["O", 0.5089, 0.6656, 0.9082], ["O", 0.1538, 0.3226, 0.9652], ["O", 0.0273, 0.3617, 0.9067], ["O", 0.5117, 0.8245, 0.6995], ["Al", 0.9348, 0.3431, 0.9402], ["Al", 0.7961, 0.7021, 0.7865], ["Al", 0.8174, 0.3405, 0.6643], ["O", 0.0281, 0.0147, 0.9633], ["O", 0.8759, 0.2306, 0.7483], ["O", 0.3062, 0.8311, 0.7393], ["Al", 0.6727, 0.5385, 0.6679]]}, "structure_after_r2scan": {"lattice_angstrom": [[9.228, 5.328, 0.0], [-9.228, 5.328, 0.0], [0.0, 0.0, 44.91]], "sites_fractional": [["Si", 0.9966, 0.4981, 0.6089], ["Si", 0.1588, 0.825, 0.613], ["Si", 1.0, 0.0067, 0.6103], ["Si", 0.1628, 0.3301, 0.6114], ["Si", 0.3353, 0.6666, 0.6099], ["Si", 0.3322, 0.1641, 0.6113], ["Si", 0.501, 0.4983, 0.6104], ["Si", 0.6681, 0.8328, 0.609], ["Si", 0.4993, 0.997, 0.611], ["Si", 0.664, 0.3347, 0.6097], ["Si", 0.8296, 0.6663, 0.6082], ["Si", 0.8329, 0.1698, 0.6107], ["C", 0.1654, 0.6644, 0.5971], ["C", 0.3292, 0.9945, 0.5983], ["C", 0.1682, 0.1678, 0.5964], ["C", 0.3318, 0.4972, 0.5975], ["C", 0.5001, 0.8329, 0.5953], ["C", 0.4979, 0.3308, 0.5963], ["C", 0.6641, 0.6653, 0.595], ["C", 0.8328, 0.0033, 0.5962], ["C", 0.6652, 0.1675, 0.5974], ["C", 0.8315, 0.4994, 0.5953], ["C", 0.999, 0.836, 0.5974], ["C", 0.9988, 0.333, 0.5961], ["Si", 0.1667, 0.6666, 0.5545], ["Si", 0.3319, 0.9982, 0.5552], ["Si", 0.1672, 0.167, 0.5545], ["Si", 0.333, 0.4991, 0.5547], ["Si", 0.4999, 0.8332, 0.554], ["Si", 0.4996, 0.3327, 0.5543], ["Si", 0.6657, 0.6662, 0.5537], ["Si", 0.8332, 0.001, 0.5542], ["Si", 0.6665, 0.1667, 0.5546], ["Si", 0.8327, 0.4995, 0.5537], ["Si", 0.0005, 0.8345, 0.5547], ["Si", 0.9999, 0.333, 0.5541], ["C", 0.1667, 0.5, 0.5402], ["C", 0.3333, 0.8333, 0.5402], ["C", 0.1667, 1.0, 0.5402], ["C", 0.3333, 0.3333, 0.5402], ["C", 0.5, 0.6667, 0.5402], ["C", 0.5, 0.1667, 0.5402], ["C", 0.6667, 0.5, 0.5402], ["C", 0.8333, 0.8333, 0.5402], ["C", 0.6667, 1.0, 0.5402], ["C", 0.8333, 0.3333, 0.5402], ["C", 0.0, 0.6667, 0.5402], ["C", 0.0, 0.1667, 0.5402], ["Si", 0.1667, 0.5, 0.4981], ["Si", 0.3333, 0.8333, 0.4981], ["Si", 0.1667, 1.0, 0.4981], ["Si", 0.3333, 0.3333, 0.4981], ["Si", 0.5, 0.6667, 0.4981], ["Si", 0.5, 0.1667, 0.4981], ["Si", 0.6667, 0.5, 0.4981], ["Si", 0.8333, 0.8333, 0.4981], ["Si", 0.6667, 1.0, 0.4981], ["Si", 0.8333, 0.3333, 0.4981], ["Si", 0.0, 0.6667, 0.4981], ["Si", 0.0, 0.1667, 0.4981], ["C", 0.1667, 0.6667, 0.484], ["C", 0.3333, 0.0, 0.484], ["C", 0.1667, 0.1667, 0.484], ["C", 0.3333, 0.5, 0.484], ["C", 0.5, 0.8333, 0.484], ["C", 0.5, 0.3333, 0.484], ["C", 0.6667, 0.6667, 0.484], ["C", 0.8333, 0.0, 0.484], ["C", 0.6667, 0.1667, 0.484], ["C", 0.8333, 0.5, 0.484], ["C", 0.0, 0.8333, 0.484], ["C", 0.0, 0.3333, 0.484], ["Si", 0.1667, 0.6667, 0.442], ["Si", 0.3333, 0.0, 0.442], ["Si", 0.1667, 0.1667, 0.442], ["Si", 0.3333, 0.5, 0.442], ["Si", 0.5, 0.8333, 0.442], ["Si", 0.5, 0.3333, 0.442], ["Si", 0.6667, 0.6667, 0.442], ["Si", 0.8333, 0.0, 0.442], ["Si", 0.6667, 0.1667, 0.442], ["Si", 0.8333, 0.5, 0.442], ["Si", 0.0, 0.8333, 0.442], ["Si", 0.0, 0.3333, 0.442], ["C", 1.0, 0.5, 0.4281], ["C", 0.1667, 0.8333, 0.4281], ["C", 0.0, 0.0, 0.4281], ["C", 0.1667, 0.3333, 0.4281], ["C", 0.3333, 0.6667, 0.4281], ["C", 0.3333, 0.1667, 0.4281], ["C", 0.5, 0.5, 0.4281], ["C", 0.6667, 0.8333, 0.4281], ["C", 0.5, 1.0, 0.4281], ["C", 0.6667, 0.3333, 0.4281], ["C", 0.8333, 0.6667, 0.4281], ["C", 0.8333, 0.1667, 0.4281], ["Si", 1.0, 0.5, 0.3859], ["Si", 0.1667, 0.8333, 0.3859], ["Si", 0.0, 0.0, 0.3859], ["Si", 0.1667, 0.3333, 0.3859], ["Si", 0.3333, 0.6667, 0.3859], ["Si", 0.3333, 0.1667, 0.3859], ["Si", 0.5, 0.5, 0.3859], ["Si", 0.6667, 0.8333, 0.3859], ["Si", 0.5, 1.0, 0.3859], ["Si", 0.6667, 0.3333, 0.3859], ["Si", 0.8333, 0.6667, 0.3859], ["Si", 0.8333, 0.1667, 0.3859], ["C", 0.1667, 0.6667, 0.3719], ["C", 0.3333, 0.0, 0.3719], ["C", 0.1667, 0.1667, 0.3719], ["C", 0.3333, 0.5, 0.3719], ["C", 0.5, 0.8333, 0.3719], ["C", 0.5, 0.3333, 0.3719], ["C", 0.6667, 0.6667, 0.3719], ["C", 0.8333, 0.0, 0.3719], ["C", 0.6667, 0.1667, 0.3719], ["C", 0.8333, 0.5, 0.3719], ["C", 0.0, 0.8333, 0.3719], ["C", 0.0, 0.3333, 0.3719], ["H", 0.1667, 0.6667, 0.3481], ["H", 0.3333, 0.0, 0.3481], ["H", 0.1667, 0.1667, 0.3481], ["H", 0.3333, 0.5, 0.3481], ["H", 0.5, 0.8333, 0.3481], ["H", 0.5, 0.3333, 0.3481], ["H", 0.6667, 0.6667, 0.3481], ["H", 0.8333, 0.0, 0.3481], ["H", 0.6667, 0.1667, 0.3481], ["H", 0.8333, 0.5, 0.3481], ["H", 0.0, 0.8333, 0.3481], ["H", 0.0, 0.3333, 0.3481], ["Si", 0.0016, 0.4996, 0.9995], ["Si", 0.1658, 0.8338, 0.0005], ["Si", 0.0042, 0.0021, 0.0013], ["Si", 0.1628, 0.3324, 0.001], ["Si", 0.3383, 0.6652, 0.9994], ["Si", 0.337, 0.169, 0.0001], ["Si", 0.5004, 0.4981, 1.0], ["Si", 0.6668, 0.8325, 0.0001], ["Si", 0.5081, 0.0007, 0.9988], ["Si", 0.6641, 0.3334, 0.9986], ["Si", 0.833, 0.6675, 0.9995], ["Si", 0.8324, 0.1683, 0.0001], ["C", 0.17, 0.6677, 0.0127], ["C", 0.3372, 0.0001, 0.0125], ["C", 0.1682, 0.1678, 0.0147], ["C", 0.332, 0.4975, 0.0138], ["C", 0.5019, 0.8326, 0.0142], ["C", 0.5011, 0.334, 0.0143], ["C", 0.6671, 0.667, 0.0138], ["C", 0.8343, 0.0007, 0.0126], ["C", 0.6682, 0.169, 0.0137], ["C", 0.8338, 0.5007, 0.0126], ["C", 0.0, 0.834, 0.0146], ["C", 0.998, 0.3324, 0.0146], ["Si", 0.1676, 0.6668, 0.0555], ["Si", 0.3345, 1.0, 0.0554], ["Si", 0.1671, 0.1669, 0.0564], ["Si", 0.333, 0.4995, 0.0559], ["Si", 0.5, 0.8329, 0.056], ["Si", 0.5002, 0.3336, 0.056], ["Si", 0.6666, 0.6666, 0.0559], ["Si", 0.8332, 0.9999, 0.0559], ["Si", 0.6669, 0.1674, 0.0558], ["Si", 0.833, 0.4999, 0.0553], ["Si", 0.9998, 0.8333, 0.0563], ["Si", 0.999, 0.3329, 0.0563], ["C", 0.1667, 0.5, 0.07], ["C", 0.3333, 0.8333, 0.07], ["C", 0.1667, 1.0, 0.07], ["C", 0.3333, 0.3333, 0.07], ["C", 0.5, 0.6667, 0.07], ["C", 0.5, 0.1667, 0.07], ["C", 0.6667, 0.5, 0.07], ["C", 0.8333, 0.8333, 0.07], ["C", 0.6667, 1.0, 0.07], ["C", 0.8333, 0.3333, 0.07], ["C", 0.0, 0.6667, 0.07], ["C", 0.0, 0.1667, 0.07], ["Si", 0.1667, 0.5, 0.1121], ["Si", 0.3333, 0.8333, 0.1121], ["Si", 0.1667, 1.0, 0.1121], ["Si", 0.3333, 0.3333, 0.1121], ["Si", 0.5, 0.6667, 0.1121], ["Si", 0.5, 0.1667, 0.1121], ["Si", 0.6667, 0.5, 0.1121], ["Si", 0.8333, 0.8333, 0.1121], ["Si", 0.6667, 1.0, 0.1121], ["Si", 0.8333, 0.3333, 0.1121], ["Si", 0.0, 0.6667, 0.1121], ["Si", 0.0, 0.1667, 0.1121], ["C", 0.1667, 0.6667, 0.1262], ["C", 0.3333, 0.0, 0.1262], ["C", 0.1667, 0.1667, 0.1262], ["C", 0.3333, 0.5, 0.1262], ["C", 0.5, 0.8333, 0.1262], ["C", 0.5, 0.3333, 0.1262], ["C", 0.6667, 0.6667, 0.1262], ["C", 0.8333, 0.0, 0.1262], ["C", 0.6667, 0.1667, 0.1262], ["C", 0.8333, 0.5, 0.1262], ["C", 0.0, 0.8333, 0.1262], ["C", 0.0, 0.3333, 0.1262], ["Si", 0.1667, 0.6667, 0.1682], ["Si", 0.3333, 0.0, 0.1682], ["Si", 0.1667, 0.1667, 0.1682], ["Si", 0.3333, 0.5, 0.1682], ["Si", 0.5, 0.8333, 0.1682], ["Si", 0.5, 0.3333, 0.1682], ["Si", 0.6667, 0.6667, 0.1682], ["Si", 0.8333, 0.0, 0.1682], ["Si", 0.6667, 0.1667, 0.1682], ["Si", 0.8333, 0.5, 0.1682], ["Si", 0.0, 0.8333, 0.1682], ["Si", 0.0, 0.3333, 0.1682], ["C", 1.0, 0.5, 0.1821], ["C", 0.1667, 0.8333, 0.1821], ["C", 0.0, 0.0, 0.1821], ["C", 0.1667, 0.3333, 0.1821], ["C", 0.3333, 0.6667, 0.1821], ["C", 0.3333, 0.1667, 0.1821], ["C", 0.5, 0.5, 0.1821], ["C", 0.6667, 0.8333, 0.1821], ["C", 0.5, 1.0, 0.1821], ["C", 0.6667, 0.3333, 0.1821], ["C", 0.8333, 0.6667, 0.1821], ["C", 0.8333, 0.1667, 0.1821], ["Si", 1.0, 0.5, 0.2243], ["Si", 0.1667, 0.8333, 0.2243], ["Si", 0.0, 0.0, 0.2243], ["Si", 0.1667, 0.3333, 0.2243], ["Si", 0.3333, 0.6667, 0.2243], ["Si", 0.3333, 0.1667, 0.2243], ["Si", 0.5, 0.5, 0.2243], ["Si", 0.6667, 0.8333, 0.2243], ["Si", 0.5, 1.0, 0.2243], ["Si", 0.6667, 0.3333, 0.2243], ["Si", 0.8333, 0.6667, 0.2243], ["Si", 0.8333, 0.1667, 0.2243], ["C", 0.1667, 0.6667, 0.2383], ["C", 0.3333, 0.0, 0.2383], ["C", 0.1667, 0.1667, 0.2383], ["C", 0.3333, 0.5, 0.2383], ["C", 0.5, 0.8333, 0.2383], ["C", 0.5, 0.3333, 0.2383], ["C", 0.6667, 0.6667, 0.2383], ["C", 0.8333, 0.0, 0.2383], ["C", 0.6667, 0.1667, 0.2383], ["C", 0.8333, 0.5, 0.2383], ["C", 0.0, 0.8333, 0.2383], ["C", 0.0, 0.3333, 0.2383], ["H", 0.1667, 0.6667, 0.2621], ["H", 0.3333, 0.0, 0.2621], ["H", 0.1667, 0.1667, 0.2621], ["H", 0.3333, 0.5, 0.2621], ["H", 0.5, 0.8333, 0.2621], ["H", 0.5, 0.3333, 0.2621], ["H", 0.6667, 0.6667, 0.2621], ["H", 0.8333, 0.0, 0.2621], ["H", 0.6667, 0.1667, 0.2621], ["H", 0.8333, 0.5, 0.2621], ["H", 0.0, 0.8333, 0.2621], ["H", 0.0, 0.3333, 0.2621], ["Al", 0.4685, 0.9195, 0.7174], ["O", 0.6669, 0.6385, 0.6952], ["Al", 0.6129, 0.596, 0.884], ["O", 0.6575, 0.3492, 0.7424], ["O", 0.4402, 0.7953, 0.787], ["O", 0.824, 0.2885, 0.7028], ["Al", 0.0319, 0.681, 0.8117], ["Al", 0.0083, 0.3697, 0.7238], ["O", 0.0132, 0.0423, 0.7527], ["O", 0.5347, 0.9965, 0.9632], ["O", 0.8308, 0.1662, 0.962], ["O", 0.078, 0.5283, 0.81], ["O", 0.6434, 0.6826, 0.7996], ["O", 0.3215, 0.9141, 0.8815], ["O", 0.0816, 0.7558, 0.7091], ["Al", 0.1838, 0.1852, 0.9493], ["O", 0.9005, 0.4133, 0.856], ["O", 0.7047, 0.8534, 0.7497], ["Al", 0.0473, 0.6375, 0.674], ["O", 0.0561, 0.7496, 0.8497], ["O", 0.007, 0.8694, 0.9098], ["Al", 0.7205, 0.2197, 0.737], ["O", 0.2433, 0.9849, 0.7586], ["O", 0.3555, 0.6788, 0.6463], ["O", 0.5198, 0.1897, 0.9008], ["O", 0.5835, 0.3064, 0.8402], ["O", 0.3083, 0.678, 0.8473], ["Al", 0.9863, 0.167, 0.6692], ["Al", 0.3563, 0.9116, 0.7773], ["Al", 0.5147, 0.6593, 0.9466], ["O", 0.1722, 0.1828, 0.9114], ["Al", 0.3116, 0.4597, 0.7616], ["O", 0.9767, 0.8124, 0.7931], ["O", 0.674, 0.3494, 0.6477], ["Al", 0.9651, 0.8172, 0.8713], ["Al", 0.8489, 0.0331, 0.7377], ["O", 0.5718, 0.9517, 0.9093], ["O", 0.1436, 0.3179, 0.6477], ["Al", 0.4816, 0.356, 0.7426], ["O", 0.1237, 0.6233, 0.895], ["O", 0.5843, 0.0428, 0.7434], ["O", 0.8359, 0.5262, 0.6889], ["Al", 0.9952, 0.8338, 0.9482], ["Al", 0.2115, 0.7472, 0.866], ["O", 0.779, 0.6414, 0.7485], ["O", 0.5111, 0.9851, 0.6469], ["O", 0.1877, 0.4962, 0.7452], ["O", 0.7104, 0.9796, 0.8081], ["O", 0.6673, 0.8331, 0.6451], ["O", 0.8164, 0.6564, 0.6441], ["O", 0.011, 0.486, 0.964], ["O", 0.4797, 0.3654, 0.7922], ["O", 0.8431, 0.6898, 0.9633], ["Al", 0.9805, 0.3541, 0.8258], ["O", 0.5149, 0.4938, 0.6467], ["O", 0.9635, 0.5097, 0.7433], ["O", 0.1837, 0.0601, 0.7033], ["O", 0.6603, 0.8317, 0.9619], ["Al", 0.1442, 0.152, 0.8411], ["O", 0.7957, 0.2687, 0.8101], ["O", 0.6457, 0.3273, 0.9631], ["Al", 0.1426, 0.1685, 0.7261], ["O", 0.9776, 0.4904, 0.6462], ["Al", 0.4104, 0.2033, 0.8149], ["Al", 0.6189, 0.8314, 0.7858], ["Sr", 0.2664, 0.4681, 0.8819], ["O", 0.7786, 0.7238, 0.8701], ["O", 0.3273, 0.1765, 0.9642], ["Al", 0.815, 0.5159, 0.7287], ["O", 0.4873, 0.5369, 0.7443], ["Sr", 0.7092, 0.9189, 0.8661], ["O", 0.3624, 0.6648, 0.9627], ["O", 0.0935, 0.2765, 0.7044], ["O", 0.8382, 0.0149, 0.9141], ["O", 0.9959, 0.0312, 0.6463], ["O", 0.8782, 0.0314, 0.6996], ["O", 0.1457, 0.832, 0.9639], ["O", 0.2015, 0.1039, 0.8079], ["O", 0.4534, 0.3158, 0.7036], ["O", 0.3893, 0.0128, 0.7], ["O", 0.4977, 0.5142, 0.8527], ["Al", 0.6487, 0.6836, 0.7305], ["O", 0.2127, 0.7827, 0.7993], ["Al", 0.3633, 0.1524, 0.684], ["Al", 0.6379, 0.0923, 0.8158], ["O", 0.0803, 0.2755, 0.8385], ["Al", 0.5057, 0.0326, 0.885], ["Al", 0.4922, 0.2986, 0.8738], ["O", 0.116, 0.543, 0.696], ["Al", 0.4912, 0.5142, 0.8135], ["O", 0.5057, 0.5108, 0.9639], ["Al", 0.6932, 0.9985, 0.9398], ["Al", 0.1025, 0.9857, 0.7789], ["Al", 0.1459, 0.637, 0.7307], ["Al", 0.517, 0.8332, 0.66], ["O", 0.8312, 0.5572, 0.81], ["O", 0.3278, 0.2207, 0.8532], ["O", 0.3368, 0.164, 0.6472], ["O", 0.6071, 0.0652, 0.8534], ["Al", 0.6481, 0.3355, 0.9251], ["O", 0.1278, 0.7907, 0.6492], ["O", 0.3366, 0.5181, 0.7992], ["Sr", 0.3146, 0.8217, 0.932], ["O", 0.4688, 0.0765, 0.8005], ["Sr", 0.333, 0.4943, 0.6823], ["Sr", 0.918, 0.8433, 0.6807], ["Al", 0.9666, 0.4513, 0.8928], ["Al", 0.2223, 0.927, 0.7206], ["Al", 0.7638, 0.3946, 0.8302], ["O", 0.8472, 0.1969, 0.6485], ["O", 0.6028, 0.4421, 0.8998], ["Al", 0.0036, 0.0414, 0.9028], ["O", 0.2833, 0.2866, 0.7501], ["O", 0.0086, 0.0033, 0.8627], ["Al", 0.2794, 0.6535, 0.8087], ["O", 0.8243, 0.373, 0.9182], ["O", 0.5168, 0.6494, 0.9077], ["O", 0.139, 0.3112, 0.9643], ["O", 0.0403, 0.3494, 0.9077], ["O", 0.5042, 0.8031, 0.6982], ["Al", 0.9601, 0.3322, 0.9425], ["Al", 0.7977, 0.6733, 0.7873], ["Al", 0.8225, 0.3464, 0.6661], ["O", 0.0259, 0.0069, 0.9634], ["O", 0.8783, 0.2086, 0.7488], ["O", 0.3061, 0.8096, 0.7392], ["Al", 0.675, 0.5243, 0.6667]]}, "definitions": "The barrier for holes is the channel's valence edge less the insulator's, and that for electrons is the insulator's conduction edge less the channel's. By our own rule, the glass's valence edge passes over one filled level for every 20 anions, which in oxides usually puts it 0.2 to 0.7 eV under the highest, and with nitrogen can put it further. Its conduction edge passes over up to as many empty levels that are spread over fewer than ten atoms.", "run_times": ["r²SCAN and HSE06 on the channel's crystal (8 atoms): 8 s on 16 vCPUs (Intel Xeon).", "melt, quench and vibrations of the glass with PET-MAD, 6 runs (120 atoms): 1,367 to 4,129 s each on 4 vCPUs (AMD EPYC, Intel Xeon).", "r²SCAN relaxation of the glass in the DFT code, 6 runs (120 atoms): 89 to 369 s each on 16 vCPUs (AMD EPYC, Intel Xeon).", "levels of the glass in the DFT code, once with HSE06 and twice with dielectric-dependent PBE0, 6 runs (120 atoms): 145 to 418 s each on 16 vCPUs (AMD EPYC, Intel Xeon).", "melt and quench of the insulator on the channel with PET-MAD, 10 runs (295 atoms): 762 to 1,930 s each on 16 vCPUs (AMD EPYC, Intel Xeon).", "r²SCAN relaxation of the stack in the DFT code, 10 runs (391 atoms): 172 to 510 s each on 16 vCPUs (AMD EPYC, Intel Xeon)."]}